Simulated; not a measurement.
{"material": "amorphous Ge₂₄As₁₂Te₆₄", "nominal_atomic_percent": {"As": 12.0, "Ge": 24.0, "Te": 64.0}, "how_its_cells_were_made": "A learned potential (a NEP) cooled 6 melts of about 100 atoms (starting temperature 1200 K) at 0.7 K/ps, under 0.3 GPa, and another, PET-MAD, annealed them. VASP, in r²SCAN+rVV10 without spin, then relaxed each glass's atoms and volume at 0 K. The melts were cooled under a load, which was chosen to bring six trial glasses near their measured densities. So fast a quench leaves more disorder than a real glass has, and the composition may really crystallise or unmix.", "cell": "Number 6 of 6. One cell's values scatter about the glass's.", "atoms_in_the_cell": {"As": 12, "Ge": 24, "Te": 64}, "structure": {"method": "A learned potential's quench, last relaxed in r²SCAN+rVV10 by our DFT code.", "cubic_cell_side_angstrom": 15.063, "positions_angstrom": {"As": [[14.96, 12.8, 7.06], [11.26, 12.09, 13.61], [3.55, 3.53, 10.63], [3.24, 7.56, 0.46], [12.09, 10.06, 14.77], [5.58, 12.23, 8.67], [1.11, 8.39, 14.44], [7.43, 12.08, 5.02], [7.0, 11.21, 2.37], [10.3, 3.88, 10.15], [5.13, 3.59, 1.13], [10.52, 6.39, 0.29]], "Ge": [[9.91, 5.21, 6.25], [5.37, 14.36, 12.63], [10.02, 2.7, 6.24], [6.09, 11.83, 0.11], [8.94, 9.89, 14.4], [9.64, 12.97, 4.16], [3.93, 12.48, 3.11], [11.46, 6.69, 7.48], [1.84, 1.32, 13.53], [14.74, 11.45, 4.03], [8.87, 9.96, 8.41], [8.24, 3.02, 3.09], [14.81, 3.7, 11.3], [12.05, 9.53, 10.64], [12.46, 5.34, 3.3], [3.44, 8.41, 8.44], [14.04, 11.36, 0.56], [14.39, 8.84, 7.81], [3.69, 12.72, 6.82], [14.99, 6.6, 0.7], [5.04, 2.97, 4.83], [4.77, 4.49, 8.71], [11.13, 10.7, 7.33], [3.64, 1.15, 9.98]], "Te": [[9.12, 4.11, 0.28], [1.8, 12.43, 8.89], [1.37, 3.82, 9.26], [1.49, 7.06, 12.05], [14.22, 0.15, 7.82], [7.92, 12.77, 7.62], [5.74, 14.0, 4.36], [11.04, 2.62, 12.33], [9.99, 6.0, 3.8], [6.1, 4.9, 3.24], [4.84, 10.03, 3.21], [1.05, 9.87, 6.03], [13.36, 11.26, 8.74], [3.44, 0.6, 7.39], [13.34, 5.84, 10.93], [7.62, 1.81, 5.62], [6.63, 5.0, 14.41], [3.44, 4.44, 6.47], [4.96, 10.09, 7.15], [4.07, 6.74, 13.17], [12.27, 8.7, 5.93], [13.08, 13.15, 2.2], [10.78, 11.23, 2.48], [8.37, 8.79, 6.04], [2.09, 5.42, 1.6], [3.89, 12.23, 11.97], [5.12, 6.88, 9.74], [1.77, 13.26, 4.36], [1.73, 9.58, 10.13], [7.66, 6.22, 7.08], [13.68, 4.12, 5.23], [4.46, 1.58, 13.65], [12.93, 5.31, 14.44], [0.83, 10.14, 1.91], [6.66, 1.49, 1.52], [10.3, 7.67, 9.61], [13.37, 1.52, 11.42], [0.68, 2.29, 2.35], [11.83, 1.79, 4.46], [9.45, 7.48, 13.3], [8.53, 9.12, 2.01], [13.59, 5.34, 8.1], [3.75, 12.9, 0.54], [11.35, 13.06, 6.14], [1.57, 0.01, 11.25], [6.25, 9.55, 13.93], [1.11, 3.87, 13.53], [6.09, 10.87, 11.11], [7.52, 13.62, 13.92], [13.29, 8.65, 12.91], [10.29, 1.7, 8.64], [0.99, 1.34, 6.21], [0.53, 0.18, 0.51], [9.85, 0.22, 2.94], [13.61, 7.6, 2.66], [7.13, 3.32, 8.46], [0.39, 12.47, 13.71], [7.8, 4.14, 11.11], [12.41, 3.41, 1.48], [6.07, 0.12, 10.25], [3.33, 1.68, 3.12], [13.27, 12.74, 12.04], [10.02, 11.03, 11.54], [2.37, 7.36, 6.27]]}}, "density": {"method": "The volume that VASP's r²SCAN+rVV10 gave after the learned potential's quench.", "known_error": "It was about 4% under the measured density in 32 chalcogenide glasses and films.", "g_per_cm3": 5.25}, "thermal_conductivity": {"method": "Calculated by the harmonic theory of Allen and Feldman, in r²SCAN+rVV10 without spin, by our plane-wave PAW DFT code. That relaxed the cell's atoms again at its volume, to 0.003 eV/Å, and found its force constants by perturbation theory, at 300 eV and Γ. They were interpolated to 4×4×4 wavevectors, with the long-ranged forces of the Born charges. A mode's diffusivity sums its couplings to the others by the heat flux, and we gave that sum's delta function a Gaussian's standard deviation of 0.29 meV, which is four spacings of the lower half of the modes. The modes have Bose–Einstein statistics, and the structure is frozen at every temperature. Anharmonicity, the long free paths of sound waves, any electrons' heat and a film's interfaces are left out.", "known_error": "It usually reads low, and it failed its check on changes. For about 35 chalcogenide glasses and films at room temperature, it gave a median of about 0.75 of the measured value, and 0.6 to 1.15 for eight in ten. Most bulk selenides read about 0.7, as did Ge₂Sb₂Te₅, the best-measured film, while one laboratory's films and two Te-rich glasses mostly read high. It followed the changes among bulk Ge–Ga–Se glasses, but among like tellurides it did worse than assuming none. Other temperatures are unchecked, and many such glasses soften or crystallise below 600 K.", "at_300_k_w_per_m_k": 0.137, "along_x_y_and_z_at_300_k_w_per_m_k": [0.145, 0.116, 0.149], "by_temperature_w_per_m_k": {"100 K": 0.129, "150 K": 0.133, "200 K": 0.135, "250 K": 0.136, "300 K": 0.137, "400 K": 0.137, "500 K": 0.138, "600 K": 0.138}}, "dielectric_response": {"method": "Perturbation theory in r²SCAN+rVV10 by our DFT code, on one shifted k-point, with the ions' part from the harmonic modes at Γ. One soft mode can dominate that part in a cell.", "known_error": "These weren't checked against measurements, and defect levels in a quenched cell's gap can inflate them. In 99 chalcogenide cells the electronic constant was a median 6% above that of a method in VASP, and the static one 9%. In this cell, the program warned that the k-points may be too few for this response.", "electronic_dielectric_constant": 18.5, "static_dielectric_constant": 37.2, "mean_born_charges_e": {"As": 0.67, "Ge": 2.1, "Te": -0.91}}, "run_times": ["r²SCAN+rVV10 relaxation, perturbation theory with a field and Allen–Feldman sums in our DFT code (100 atoms): 3,487 s on 16 vCPUs (AMD EPYC)."]}